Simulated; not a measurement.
{"formula": "Ba3CaRu2O9", "space_group": "P-3m1", "property": "vacancy", "of": {"defect": "Ba vacancy", "site": ["Ba", "2d", "1/3", "2/3", 0.3287], "charge": 0}, "method": {"name": "r²SCAN supercell, relaxed in a fixed cell", "program": "dft", "known_error": "In 25 pure metals the vacancy's energy was 0.3 eV from the measured one on average and up to 1.1 eV off, and five vacancies other than O's in compounds with a gap were 0.2 to 1.1 eV too low; no alloy or metallic compound was checked, and of magnetic compounds only two oxides, whose O vacancies were 0.3 and 0.9 eV too high."}, "notes": ["It is in an antiferromagnetic supercell of 90 atoms that repeats every 10.1 Å.", "In the compound the chemical potential of Ba is at most its element's, and wherever it is lower, the vacancy costs less by as much.", "Only the neutral defect was calculated, though in a crystal with a gap a charged one may cost less.", "An element's sites are numbered in the order in which the structure lists them.", "The remaining notes are on the crystal's structure and ground state.", "r²SCAN can choose the wrong magnetic order, or give one to a crystal that really has none."], "caution": "Some of these results are doubtful; see the notes after them.", "structure": {"cell": {"a": 5.814, "c": 7.162}, "sites": [["Ba", "1a", 0, 0, 0], ["Ba", "2d", "1/3", "2/3", 0.3287], ["Ca", "1b", 0, 0, 0.5], ["Ru", "2d", "1/3", "2/3", 0.838], ["O", "3e", 0.5, 0, 0], ["O", "6i", 0.1794, 0.8206, 0.687]], "relaxed_in": "r²SCAN", "starting_structure": "a calculated one from the Materials Project"}, "values": {"formation_energy_with_its_atom_put_in_its_element_eV": 8.36, "the_same_with_no_atom_moved_eV": 9.2, "element_as": "bcc Ba (space group Im-3m)", "change_of_net_moment_muB": null}, "ground_state": {"method": "r²SCAN", "program": "dft", "energy_above_hull_meV_per_atom": 0, "magnetic_order": "antiferromagnetic"}, "notes_on_the_results": {"notes": ["Of the sites that DFT relaxed, the cheapest is Ba2.", "Relaxing moves the nearest atoms: 12 O by 0.10 Å outwards on average.", "It has a net moment of 0.84 μB. This cell's electrons don't divide between the spins in whole numbers, as a lone defect's would, so its moment is unsure. The crystal's gap in r²SCAN is 1.25 eV, and the vacancy leaves 2.0 holes in the valence band or near it.", "Many real oxides, nitrides and halides trap a hole on one or two anions beside a cation's vacancy, and a functional without exact exchange tends to spread it. So such a vacancy's empty levels may lie much deeper in the gap, and nothing here shows that it is a shallow acceptor.", "A learned potential (PET-OMat) gave DFT its first guesses, and found no other low minimum by pushing the atoms around this vacancy. Seven further starting structures for DFT had a new bond between two of the vacancy's anions. Those gave no clearly lower form. Also relaxed: Ba1 from its first guess, 0.38 eV higher (its largest move is O's 0.09 Å); Ba2 from a starting structure with bonded anions, 1.51 eV higher (its largest move is O's 0.74 Å and its shortest new contact is O–O at 1.44 Å); Ba2 from a starting structure with bonded anions, 1.69 eV higher (its largest move is O's 1.11 Å and its shortest new contact is O–O at 1.47 Å); Ba2 from a starting structure with bonded anions, 1.72 eV higher; Ba1 from a starting structure with bonded anions, 1.98 eV higher; Ba2 from a starting structure with bonded anions, 2.37 eV higher; Ba1 from a starting structure with bonded anions, 2.68 eV higher.", "The remaining notes are on the crystal's structure and ground state.", "Without a U, the gap in r²SCAN of a compound with moments on an open d shell can be several times too narrow.", "The ground state leaves out spin–orbit coupling, which is strong on Ru, and can change or remove the moments, and with them the order and any gap."]}, "run_times": {"this_property": ["The learned potential PET-OMat, relaxations of a supercell with a vacancy (89 atoms, 2 defect positions): 92 s on 16 vCPUs (AMD EPYC).", "r²SCAN relaxation in a fixed cell, 10 runs (2×2×2 k-mesh, spin-polarised): from 50 s (90 atoms, 5 steps) to 4.4 min (89 atoms, 9 steps) on 16 vCPUs, summing to 22 min.", "r²SCAN single point, 6 runs (89 atoms, spin-polarised): from 25 s to 56 s (both of those: 2×2×2 k-mesh) on 16 vCPUs, summing to 4.5 min.", "r²SCAN single point, 2 runs (15 atoms, spin-polarised): 29 s (48 k-points) and 45 s (108 k-points) on 4 vCPUs (Intel Xeon).", "Together these used 7.6 vCPU-hours.", "Its runs, timed or not, include those on the perfect crystal, but not any shared ones behind its element's energy."]}}